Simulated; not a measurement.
{"formula": "YAg2Au8", "space_group": "C2/m", "property": "orbital make-up of the electronic states", "method": {"name": "r²SCAN, with Löwdin's projections of the states", "program": "our DFT code", "known_error": "In our tests on 61 crystals, our DFT code and VASP agreed within 0.05 eV on a centre and 1 point on a share nine times in ten, but another choice of orbitals often changes a share by 10 to 60% of itself, and typically moves a centre by 0.1 eV, or by 0.3 for an early metal's d and 0.7 for a metal's p."}, "notes": ["Our DFT code projects the states on free atoms' orbitals, made orthogonal by Löwdin's method, and our own script averages over energy, so counts and shares are approximate.", "A shell's centre is the mean energy of the middle 80% of its filled states, over all its element's atoms, and its marks are the means around their 10% and 90% points. Its count includes its share of the bonds, so a formally empty shell has one too.", "Energies are from the Fermi level, and states are counted down to −12 eV, or −17 for Y 4d. A shell may have gaps between its marks, so its centre is a mean and needn't be a level. Weight in a distant band can pull a mark far out, and the centre too.", "Densities of states are of both spins, and are converged to about 5%, except beside narrow peaks and in dips. Those at the Fermi level are averaged over about 0.1 eV, so beside a steep edge they take in its tail.", "The d shell of Y is wide enough to take in part of the neighbours' states, so its weight in the filled states and at the Fermi level can be too high.", "These states are calculated without spin–orbit coupling, which would split Au 5d."], "caution": "Some of these results are doubtful; see the notes after them.", "structure": {"cell": {"a": 15.194, "b": 4.157, "c": 6.602, "beta": 105.35}, "sites": [["Y", "2a", 0, 0, 0], ["Ag", "4i", 0.2747, 0, 0.3649], ["Au", "4i", 0.0951, 0, 0.4574], ["Au", "4i", 0.1837, 0, 0.915], ["Au", "4i", 0.3602, 0, 0.8116], ["Au", "4i", 0.4538, 0, 0.2792]], "relaxed_in": "r²SCAN", "starting_structure": "a calculated one from the Alexandria database"}, "values": {"filled_shells": {"Y 4d": {"electrons_per_atom": 2.3, "centre_eV": -3.45, "lower_mark_eV": -6.5, "upper_mark_eV": -0.4}, "Ag 4d": {"electrons_per_atom": 9.9, "centre_eV": -4.55, "lower_mark_eV": -6.2, "upper_mark_eV": -3.0}, "Au 5d": {"electrons_per_atom": 9.7, "centre_eV": -4.48, "lower_mark_eV": -6.2, "upper_mark_eV": -2.7}}, "states_at_the_fermi_level_per_eV_per_atom": 0.27, "mean_states_per_eV_per_atom_in_ranges_from_the_fermi_level": {"−1.5 to 0 eV": 0.3, "−0.3 to 0 eV": 0.28, "0 to 0.3 eV": 0.25, "0 to 1.5 eV": 0.3}, "shares_at_the_fermi_level_percent": {"Y 4d": 20, "Au 5d": 17, "Ag 4d": 3, "the rest": 60}, "states_at_the_fermi_level_per_eV_per_atom_of_its_element": {"Y 4d": 0.58, "Ag 4d": 0.042, "Au 5d": 0.063}}, "ground_state": {"method": "r²SCAN", "program": "our DFT code", "energy_above_hull_meV_per_atom": 19, "magnetic_order": "none"}, "notes_on_the_results": {"notes": ["Within 1.5 eV of the Fermi level the density of states, per eV and atom and averaged over about 0.1 eV, is highest (0.38) at the upper end of that range. Within 1.5 eV of the Fermi level it is lowest (0.25) at +0.15 eV.", "The rest of the states lies in shells that aren't named, such as most elements' outer s, or in no orbital, as between the atoms. At the Fermi level it is so large that the named shells are a poor description. Most metals' empty p shells aren't projected on, so their neighbours' counts and shares take in part of that weight."]}, "run_times": {"this_property": ["Our DFT code, r²SCAN single point with density of states (11 atoms, 486 k-points, 3,179-point k-mesh for the density of states): 1.9 min on 16 vCPUs (Intel Xeon)."]}}